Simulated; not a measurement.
{"formula": "C8H12O2S", "space_group": "P2_1", "property": "effective masses", "method": {"name": "r²SCAN+rVV10 without spin–orbit coupling or phonons, as the bare bands' conductivity masses, averaged over each edge's carriers at 300 K", "program": "The DFT code and BoltzTraP2 26.3.1"}, "notes": ["A carrier's mass is the harmonic mean over directions.", "The distance to the next band is the least at one k-point, among the states within 0.1 eV of the edge.", "A density-of-states mass gives the effective density of states at 300 K, and can lie under the conductivity mass where a band isn't parabolic.", "Values are capped at 50 mₑ. A heavier mass is only rough, and the interpolation's noise can make it far too light.", "Coordinates of k are in the reciprocal axes of the conventional cell.", "The remaining notes are on the crystal's structure and ground state.", "In a crystal of molecules, the gap in r²SCAN+rVV10 was typically 35 to 45% narrower than by G₀W₀ in our tests."], "values": {"electron_mass_mₑ": 4.5, "electron_masses_by_direction_mₑ": {"along b": 3.0, "at 10° from the normal to the bc plane": 5.3, "at 10° from c": 6.6}, "electron_density_of_states_mass_mₑ": 5.7, "effective_density_of_conduction_states_at_300_K_per_cm3": 3.4e+20, "conduction_bottom_at": "near k = (0.4, 0, 0.26)", "distance_to_the_next_conduction_band_eV": 0.03, "hole_mass_mₑ": 32, "hole_masses_by_direction_mₑ": {"along b": 16, "along a": 39, "normal to the ab plane": "over 50"}, "hole_density_of_states_mass_mₑ": 20, "effective_density_of_valence_states_at_300_K_per_cm3": 2.2e+21, "valence_top_at": "zone-boundary point k = (0.5, 0, 0)", "distance_to_the_next_valence_band_eV": 0.0}, "structure": {"cell": {"a": 5.954, "b": 8.765, "c": 7.728, "beta": 98.34}, "sites": [["C", "2a", 0.0356, 0, 0.4214], ["C", "2a", 0.1552, 0.1277, 0.3302], ["C", "2a", 0.2194, 0.8713, 0.4494], ["C", "2a", 0.2388, 0.8151, 0.2679], ["C", "2a", 0.3442, 0.9254, 0.1901], ["C", "2a", 0.3358, 0.4357, 0.0347], ["C", "2a", 0.3924, 0.0578, 0.3164], ["C", "2a", 0.4355, 0.9691, 0.4895], ["H", "2a", -0.0033, 0.0366, 0.549], ["H", "2a", 0.0647, 0.1604, 0.2032], ["H", "2a", 0.1212, 0.4604, 0.6564], ["H", "2a", 0.1578, 0.7145, 0.2058], ["H", "2a", 0.1759, 0.23, 0.4116], ["H", "2a", 0.19, 0.7859, 0.5455], ["H", "2a", 0.2644, 0.3312, 0.9733], ["H", "2a", 0.2663, 0.5384, 0.9676], ["H", "2a", 0.3114, 0.4387, 0.1719], ["H", "2a", 0.4095, 0.4011, 0.497], ["H", "2a", 0.4331, 0.043, 0.6031], ["H", "2a", 0.4803, 0.6393, 0.7126], ["O", "2a", 0.2712, 0.0757, 0.8983], ["O", "2a", 0.2772, 0.7928, 0.8864], ["S", "2a", 0.3679, 0.9326, 0.9689]], "relaxed_in": "r²SCAN+rVV10", "starting_structure": "a measured one from the Crystallography Open Database"}, "ground_state": {"method": "r²SCAN+rVV10", "program": "dft", "energy_above_hull_meV_per_atom": 187, "magnetic_order": "none"}, "notes_on_the_results": {"notes": ["The valence band comes within 0.02 eV of its top at a point near k = (0.4, 0, 0.26) too.", "Holes, whose edge lies at the zone-boundary point k = (0.5, 0, 0): 15.8 mₑ along b, 38.6 along a and 180 normal to the ab plane, with a harmonic mean of 31.7. Their band comes within 0.02 eV of that edge at a point near k = (0.4, 0, 0.26), where the gap counts as direct. Their density-of-states mass, with all bands and valleys, is 19.8 mₑ. At the edge's own wavevector, the next band lies 0.05 eV lower. Among the states within 0.1 eV of the edge, that vertical distance falls to zero.", "The remaining notes are on the crystal's structure and ground state.", "Its volume ends 5% smaller than in the measured structure from which it began. The calculation leaves out thermal and zero-point expansion."], "on_the_method": {"known_error": "We have no test on crystals of molecules or on bands as narrow as its electrons' and holes', whose masses depend strongly on the functional, and whose real carriers often hop as small polarons."}}, "run_times": {"this_property": ["r²SCAN+rVV10 single point with band energies, 6 runs (46 atoms, 24 k-points): from 9 s (bands at 2 k-points) to 81 s (bands at 257 k-points) on 16 vCPUs (AMD EPYC), summing to 3.8 min.", "BoltzTraP2, band interpolation and Boltzmann transport (46 atoms, 5 bands, 348 irreducible k-points): 4 s on 4 vCPUs (Intel Xeon).", "Together these used 61 vCPU-minutes."]}}